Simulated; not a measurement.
{"formula": "BaSe3", "space_group": "P-42_1m", "property": "point defect", "of": {"defect": "I on Se's site", "site": ["Se", "4e", 0.1917, 0.6917, 0.4848]}, "method": {"name": "r²SCAN+rVV10 supercell at one k-point, searched from several starting structures in PBEsol, corrected for its size, and set against HSE06's band edges", "program": "VASP 6.6.1, with our DFT code for the band edges and the permittivity, and pydefect 0.10.1 for the correction", "known_error": "Twenty donors' levels were 0.15 eV from measured ones on average, but the seven deeper than 0.1 eV were 0.4 off and the worst 1.4; formation energies were 0.5 eV off for Schottky and Frenkel pairs, nearly all in halides, and a like calculation of neutral oxygen vacancies was 0.8 eV off."}, "notes": ["Charges from +1 to −1 were calculated, in a supercell of 48 atoms whose images lie 10.3 Å apart. There, at one mean-value k-point, away from Γ, VASP relaxed eleven defect structures with PBEsol, and then, with r²SCAN+rVV10, the best at each charge that the defect held. A relaxation stops, often at its first step in the second functional, once it is predicted to gain under 4 meV more in the first or 8 meV in the second, and that gain is counted. One that runs out of steps may have up to 50 meV left. The size correction (after Kumagai and Oba) uses a static permittivity of 12.3 to 13.9 by axis. Of two sites it is on the one that is lowest at a charge of +1, by 0.71 eV in PBEsol. Its other charges were started only there, and on another site its levels may differ.", "I₂ is taken as no richer than at 1000 K and 1 bar, and all else is at 0 K.", "Only the nearest neighbours are listed, so longer bonds may be left out.", "The remaining notes are on the crystal's structure and ground state.", "The gap in r²SCAN+rVV10 is typically 20 to 30% too narrow, by our tests."], "caution": "The crystal's structure or ground state is in some doubt; see the notes after the results.", "values": {"host_band_gap_eV": 1.91, "stable_charges": [1, 0, -1], "transition_levels": [{"charges": "+1/0", "above_valence_band_eV": 0.97, "below_conduction_band_eV": 0.94}, {"charges": "0/-1", "above_valence_band_eV": 1.42, "below_conduction_band_eV": 0.5}], "formation_energy_with_fermi_level_at_valence_band_top_eV": {"+1": 0.57, "0": 1.54, "-1": 2.96}, "formation_energy_with_fermi_level_in_mid_gap_eV": 1.52, "growth_for_these_energies": {"favours_the_defect": "most", "chemical_potentials_from_elements_at_0_K_eV": {"I": -1.06, "Se": -0.14}, "in_equilibrium_with": ["I₂ gas at 1000 K and 1 bar", "solid BaSe from the Materials Project"]}, "unpaired_electrons": {"+1": 0, "0": 1, "-1": 0}, "capture_of_a_carrier": {"charge_before": 0, "captures": "hole", "zero_phonon_line_eV": 0.97, "relaxation_energy_eV": 0.45, "mean_phonon_energy_meV": 12, "huang_rhys_factor": 37.3, "classical_barrier_to_nonradiative_capture_eV": 0.15, "emission_peak_if_radiative_eV": 0.52, "emission_width_at_300_K_eV": 0.36}}, "structure": {"cell": {"a": 7.297, "c": 4.233}, "sites": [["Ba", "2a", 0, 0, 0], ["Se", "2c", 0, 0.5, 0.1713], ["Se", "4e", 0.1917, 0.6917, 0.4848]], "relaxed_in": "r²SCAN+rVV10", "starting_structure": "a measured one from the Crystallography Open Database"}, "ground_state": {"method": "r²SCAN+rVV10", "program": "our DFT code", "energy_above_hull_meV_per_atom": 0, "magnetic_order": "none"}, "notes_on_the_results": {"notes": ["Aligned by the mean electrostatic potential, HSE06's valence-band top lies 0.35 eV below r²SCAN+rVV10's, and its conduction-band bottom 0.29 eV above r²SCAN+rVV10's, whose gap is 1.28 eV with the supercell's settings. Unless it is said below, a deep level stays put while those edges move, so its depth changes by that edge's shift.", "At a charge of +1, it has 2 Se at 2.93 to 3.58 Å and 4 Ba at 3.49 to 3.54 Å, where Se had 2 Se at 2.38 to 3.52 Å and 4 Ba at 3.35 to 3.43 Å. At a charge of 0, with one unpaired electron and 50% of the atoms' spin on one Se, it has 7 Se at 3.08 to 3.75 Å and 4 Ba at 3.44 to 3.49 Å, where Se had 7 Se at 2.38 to 3.75 Å and 4 Ba at 3.35 to 3.43 Å. At a charge of −1, it has 4 Ba at 3.33 to 3.49 Å and 8 Se at 3.33 to 3.95 Å, where Se had 7 Se at 2.38 to 3.75 Å and 4 Ba at 3.35 to 3.43 Å, and lies 0.4 Å off the site.", "At a charge of 0 the defect can capture a hole from the valence-band top, which frees 0.97 eV. The atoms then move, by 6.0 amu^½ Å in mass-weighted distance, and give 0.45 eV to phonons, so the emission peaks at 0.52 eV. Of that relaxation, 0.10 eV is the correction for the cell's size, mostly for the ions' polarisation beyond it. The motion and its forces are only those within the cell. By the forces that set off that motion, the phonons' mean energy is 12 meV, and so the Huang–Rhys factor is 37. That makes the band 0.17 eV wide at half its height in the cold, and 0.36 eV at 300 K. The two states' parabolas cross 0.15 eV up, which is the classical barrier to capture without light. Any error in HSE06's gap passes into these energies. Stiff modes rule the phonons' mean energy, so the Huang–Rhys factor is a lower bound. In our tests in GaN, this method's emission peaks were 0.15 to 0.9 eV too low.", "The remaining notes are on the crystal's structure and ground state.", "Learned potentials relaxed some other structures of this formula and put them higher, and DFT didn't calculate them, so one may still be lower."]}, "run_times": {"this_property": ["Our DFT code, r²SCAN single point, 2 runs (8 atoms): 6 s (48 k-points) and 14 s (160 k-points) on 4 vCPUs (Intel Xeon 6975P-C).", "Our DFT code, r²SCAN single point with band energies, 5 runs (8 atoms): from 6 s (48 k-points, bands at 6 k-points) to 34 s (48 k-points, bands at 47 k-points) on 4 vCPUs, summing to 68 s.", "Our DFT code, HSE06 single point with band energies (8 atoms, 64 k-points, bands at 1 k-point): 53 s on 16 vCPUs (AMD EPYC).", "Our DFT code, r²SCAN DFPT Γ-point phonons, permittivity and Born charges with their ground state (8 atoms, 90 k-points, further k-points of its own for the field's response): 52 s on 16 vCPUs (AMD EPYC).", "pydefect, finite-size charge corrections, 12 runs: 2 to 3 s each on 4 vCPUs, summing to 30 s.", "Its runs, timed or not, include those on the perfect crystal, and any on an element, but not those behind its hull of competing phases."]}}